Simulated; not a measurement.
{"formula": "Mg5Ga4Sn", "space_group": "P4/mmm", "property": "Bader charges", "method": {"name": "r²SCAN, with Bader's analysis of the density", "program": "our DFT code", "known_error": "In our tests on over 100 crystals, our DFT code's and VASP's mean charges of an element differed by 0.01 e in the median, and by about 0.3 e at most, in perchlorates, where our DFT code's match a calculation with all the electrons."}, "notes": ["Sites are numbered by element in the order of the structure's list, and are given only where an element's atoms differ by 0.05 e or more.", "A Bader charge is not an oxidation state: in a salt it's usually smaller, and in an alloy it also counts how the atoms share the space.", "Our own script averages the atoms' charges, and gives any maximum of the density on a bond between two like atoms of a non-metal or metalloid to those atoms.", "Electrons between the atoms, as in an electride, count as an atom's unless the density has a maximum there.", "The values leave out spin–orbit coupling."], "caution": "The crystal's structure or ground state is in some doubt; see the notes after the results.", "values": {"mean_charges_e": {"Mg": 1.51, "Ga": -1.58, "Sn": -1.22}, "charges_of_unlike_sites_e": {"Ga1": -1.52, "Ga2": -1.65}, "mean_basin_volumes_Å3": {"Mg": 7.0, "Ga": 31.3, "Sn": 35.1}}, "structure": {"cell": {"a": 3.109, "c": 20.208}, "sites": [["Mg", "1a", 0, 0, 0], ["Mg", "2g", 0, 0, 0.1936], ["Mg", "2g", 0, 0, 0.3843], ["Ga", "2h", 0.5, 0.5, 0.0966], ["Ga", "2h", 0.5, 0.5, 0.2902], ["Sn", "1d", 0.5, 0.5, 0.5]], "relaxed_in": "r²SCAN", "starting_structure": "a calculated one from the Alexandria database"}, "ground_state": {"method": "r²SCAN", "program": "our DFT code", "energy_above_hull_meV_per_atom": 84, "magnetic_order": "none"}, "notes_on_the_results": {"notes": ["The remaining notes are on the crystal's structure and ground state.", "The crystal's relaxation moved far from the starting structure."]}, "run_times": {"this_property": ["Our DFT code, r²SCAN single point with Bader charges (10 atoms, 484 k-points): 24 s on 4 vCPUs (AMD EPYC)."]}}